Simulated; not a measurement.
{"formula": "Cs2AcNpSe4", "space_group": "P2/m", "property": "Mössbauer parameters", "of": {"nucleus": "237Np"}, "method": {"name": "r²SCAN+rVV10", "program": "dft", "known_error": "In our tests its isomer shifts missed 6 measured ones by 6 mm/s on average, of a range of 92."}, "notes": ["The parameters are for atoms at rest. They are calculated with harder PAW data than usual. Velocities are for the γ ray of 59.54 keV. The coupling is eQVzz, for the ground level's tabulated quadrupole moment Q of +3886 mb (Stone, IAEA, INDC(NDS)-0833, 2021).", "The isomer shift is against NpAl₂, from the density at the nucleus by a straight line that is fitted to the measured shifts of 6 sites. So few sites, of which only one is in a metal, make the known error itself unsure. The one of Np(VI) was missed by 16 mm/s when it was left out of the fit. We haven't compared this nucleus's calculated couplings with measured ones.", "Spin–orbit coupling is left out, which can move the gradients at and beside Np. In our tests it moved some heavy elements' by next to nothing, and Bi's in Bi₂Se₃ by over half.", "The gradients are those of the magnetic state, whose order, uneven filling of the orbitals or slight distortion can give a site a gradient or an asymmetry that the structure's symmetry forbids.", "The remaining notes are on the crystal's structure and ground state.", "A partly filled 5f shell has several states in r²SCAN, and a calculation can end in one that is up to 0.1 eV per atom above the lowest, with another gap and another ranking of the magnetic orders.", "The ground state's moments on neptunium are the spins alone, without the orbital moments that spin–orbit coupling brings. The real moments on neptunium, and their order, may be quite different, or they may vanish.", "r²SCAN puts the filled 5f levels of neptunium too high and the empty ones too low, so the real gap may be much wider than r²SCAN's.", "With spin–orbit coupling a gap in r²SCAN+rVV10 is usually too narrow, so it needn't be nearer the real one than the gap without.", "r²SCAN+rVV10 can choose the wrong magnetic order, or give one to a crystal that really has none."], "caution": "The crystal's structure or ground state is in some doubt; see the notes after the results.", "values": {"sites": {"Np": {"isomer_shift_mm_per_s": 25, "quadrupole_coupling_mm_per_s": null}}}, "structure": {"cell": {"a": 7.757, "b": 4.476, "c": 8.715, "beta": 107.19}, "sites": [["Cs", "1a", 0, 0, 0], ["Cs", "1e", 0.5, 0.5, 0], ["Ac", "1f", 0, 0.5, 0.5], ["Np", "1g", 0.5, 0, 0.5], ["Se", "2m", 0.2439, 0, 0.6969], ["Se", "2n", 0.2808, 0.5, 0.309]], "relaxed_in": "r²SCAN+rVV10", "starting_structure": "a calculated one from the Alexandria database"}, "ground_state": {"method": "r²SCAN+rVV10", "program": "dft", "energy_above_hull_meV_per_atom": 10, "magnetic_order": "ferromagnetic", "kind_of_order_is_decided_in_this_method": false}, "notes_on_the_results": {"notes": ["At Np the calculation gives a quadrupole coupling eQVzz of +23.89 mm/s, from Vzz = +12.2 at 68° to its shortest bond (to Se) and η = 0.15, with Vzz in 10²¹ V/m².", "No quadrupole coupling is given as a value, since the f shell may be partly filled, and this calculation can't be relied on for which of its orbitals are filled.", "No hyperfine field is given, since at Np it usually comes mostly from the 5f electrons' orbital moment, which needs spin–orbit coupling.", "The remaining notes are on the crystal's structure and ground state.", "The magnetic order is undecided, since the lowest states are too close to rank with confidence.", "The gap depends on the order: in r²SCAN+rVV10 and on the same k-points, another state, with opposed spins and no net moment, has a gap that is 0.11 eV wider."]}, "run_times": {"this_property": ["r²SCAN+rVV10 single point with electric field gradients (8 atoms, 160 k-points, spin-polarised, 800 eV cutoff): 4.7 min on 16 vCPUs (Intel Xeon)."]}}